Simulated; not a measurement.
{"material": "amorphous Nb₅₇La₄₃ oxide", "nominal_atomic_percent": {"La": 14.01, "Nb": 18.57, "O": 67.43}, "how_its_cells_were_made": "The learned potential PET-MAD-S 1.6 cooled 6 melts of about 98 atoms (starting temperature 3500 to 4300 K) at 78 to 94 K/ps, with its pressure corrected to DFT's, to 45% of their starting temperature, and then to 300 K in a few ps. VASP, in r²SCAN+rVV10 without spin, then relaxed each glass's atoms and volume at 0 K. Springs kept the hot anions from pairing. So fast a quench leaves more disorder than a real glass has, and the composition may really crystallise or unmix.", "cell": "Number 3 of 6. One cell's values scatter about the glass's.", "atoms_in_the_cell": {"La": 13, "Nb": 19, "O": 67}, "structure": {"method": "A learned potential's quench, last relaxed in r²SCAN+rVV10 by our DFT code.", "cubic_cell_side_angstrom": 11.439, "positions_angstrom": {"La": [[10.93, 7.93, 2.11], [2.93, 6.72, 3.82], [7.09, 2.23, 1.55], [10.55, 0.35, 1.49], [5.94, 10.0, 6.4], [2.84, 1.61, 6.66], [8.53, 5.24, 4.0], [10.22, 2.65, 9.47], [8.27, 5.58, 7.97], [4.27, 0.05, 10.89], [2.89, 2.76, 2.2], [7.22, 9.35, 2.09], [5.62, 3.6, 5.0]], "Nb": [[9.23, 4.96, 0.49], [0.79, 9.84, 4.84], [10.55, 0.01, 7.19], [6.21, 8.51, 9.72], [5.19, 6.51, 6.57], [2.74, 2.95, 9.87], [0.61, 10.38, 10.22], [7.79, 0.16, 10.15], [5.77, 5.61, 1.41], [4.37, 5.43, 9.54], [5.96, 2.84, 8.57], [9.32, 8.44, 10.67], [10.95, 3.06, 6.03], [2.39, 9.85, 2.14], [9.38, 8.22, 5.36], [11.25, 3.94, 2.43], [4.67, 0.46, 3.73], [2.04, 5.32, 7.1], [8.24, 1.3, 4.68]], "O": [[7.82, 8.76, 6.11], [10.2, 5.7, 2.36], [9.32, 6.89, 0.43], [5.38, 6.39, 10.81], [1.43, 4.75, 2.76], [0.27, 10.51, 3.23], [6.38, 1.61, 3.91], [5.35, 2.28, 6.92], [3.2, 3.88, 8.05], [1.01, 2.99, 9.53], [8.06, 3.13, 5.14], [9.44, 6.49, 6.0], [8.76, 7.9, 3.62], [1.11, 10.37, 0.83], [6.06, 7.52, 8.07], [2.47, 9.24, 4.22], [7.74, 3.17, 8.48], [9.18, 0.59, 8.32], [11.32, 0.59, 10.66], [8.6, 0.67, 2.89], [6.08, 7.19, 2.23], [11.33, 10.28, 8.41], [6.48, 4.47, 2.88], [5.79, 10.4, 3.69], [4.96, 3.55, 10.13], [10.12, 1.33, 5.43], [8.7, 7.65, 9.15], [0.07, 1.68, 7.46], [7.31, 8.49, 11.28], [3.52, 1.45, 8.93], [0.46, 2.17, 2.37], [0.74, 5.66, 8.17], [9.17, 10.3, 10.28], [1.74, 6.48, 5.67], [1.33, 3.6, 6.1], [4.09, 5.06, 1.91], [10.01, 3.96, 7.25], [10.94, 3.99, 0.47], [6.75, 5.73, 5.83], [4.06, 5.29, 5.61], [9.06, 3.54, 2.04], [6.81, 10.11, 8.9], [4.9, 1.38, 1.84], [7.62, 0.12, 5.88], [5.78, 4.9, 8.17], [10.59, 3.88, 4.33], [2.88, 0.15, 3.01], [6.19, 1.16, 9.56], [2.9, 4.89, 10.51], [11.31, 8.15, 4.55], [3.77, 2.31, 4.34], [2.85, 1.94, 0.04], [4.81, 7.95, 5.53], [9.27, 4.78, 10.08], [10.27, 10.0, 5.87], [4.63, 9.14, 10.16], [7.27, 4.67, 0.47], [2.32, 10.55, 9.81], [3.61, 6.44, 8.03], [8.66, 1.58, 11.08], [1.13, 11.19, 6.1], [4.3, 0.04, 5.59], [1.87, 7.99, 2.1], [11.23, 8.59, 10.72], [3.97, 9.83, 1.3], [9.46, 9.53, 1.32], [6.83, 11.18, 0.26]]}}, "density": {"method": "The volume that VASP's r²SCAN+rVV10 gave after the learned potential's quench.", "known_error": "It was 4% from the measured density (root mean square) in 45 oxide glasses and dense films.", "g_per_cm3": 5.15}, "thermal_conductivity": {"method": "Calculated by the harmonic theory of Allen and Feldman, in r²SCAN+rVV10 without spin, by our plane-wave PAW DFT code. That relaxed the cell's atoms again at its volume, to 0.003 eV/Å, and found its force constants by perturbation theory, at 500 eV and Γ. They were interpolated to 4×4×4 wavevectors, with the long-ranged forces of the Born charges. A mode's diffusivity sums its couplings to the others by the heat flux, and we gave that sum's delta function a Gaussian's standard deviation of 0.98 meV, which is four spacings of the lower half of the modes. The modes have Bose–Einstein statistics, and the structure is frozen at every temperature. Anharmonicity, the long free paths of sound waves, any electrons' heat and a film's interfaces are left out.", "known_error": "It usually reads low, and it failed its check on films. For about 55 bulk oxide glasses at room temperature, it gave a median 0.8 of the measured value, and 0.65 to 1.1 for eight in ten. About a quarter of those were measured as diffusivities, which we multiplied by our own heat capacities. For 19 oxide and nitride films the median was 0.8 too, but that range was 0.5 to 1.6, and it predicted the changes between one laboratory's films no better than assuming none. In–Zn and In–Ga–Zn oxides read 0.45 to 0.75, and no oxide of Hf or Zr could be checked. Other temperatures are nearly unchecked, and the cold values can be much lower still, as Si₃N₄'s was at 100 K.", "cautions": ["Some of these results are doubtful; see the notes after them."], "at_300_k_w_per_m_k": 0.681, "along_x_y_and_z_at_300_k_w_per_m_k": [0.663, 0.692, 0.688], "by_temperature_w_per_m_k": {"100 K": 0.373, "150 K": 0.493, "200 K": 0.577, "250 K": 0.637, "300 K": 0.681, "400 K": 0.736, "500 K": 0.767, "600 K": 0.787}, "notes_on_the_results": {"cautions": ["In this cell, some interpolated modes away from Γ are imaginary, and are left out."]}}, "dielectric_response": {"method": "Perturbation theory in r²SCAN+rVV10 by our DFT code, on a shifted 2×2×2 mesh, with the ions' part from the harmonic modes at Γ. One soft mode can dominate that part in a cell.", "known_error": "These weren't themselves checked against measurements. In 356 oxide cells both constants were a median 2% above those of a method in VASP, whose static constant erred by about 25% against measured oxides. That one was 1.6 to 1.8 times too high for five of nine films with much La or Zr, and only 0.4 to 0.6 of the four highest measured constants, those of Nb₂O₅, SrTa₂O₆, LaLuO₃ and a bismuth borate.", "electronic_dielectric_constant": 4.18, "static_dielectric_constant": 26.8, "mean_born_charges_e": {"La": 4.39, "Nb": 5.42, "O": -2.39}}, "run_times": ["r²SCAN+rVV10 relaxation, perturbation theory with a field and Allen–Feldman sums in our DFT code (99 atoms): 646 s on 16 vCPUs (AMD EPYC)."]}